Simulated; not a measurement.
{"formula": "Rb2MoCl6", "space_group": "R-3m", "property": "orbital make-up of the electronic states", "method": {"name": "r²SCAN+U+rVV10 (U = 2.7 eV on Mo), with Löwdin's projections of the states", "program": "our DFT code", "known_error": "In our tests on eleven compounds of Cr to Ni, VASP's U, which acts on other orbitals than our DFT code's, gave the d states 1 to 9 points more of the valence edge, in one made the lowest empty state another band's, and moved the d states' centre up by up to 0.4 eV and the anion's p down by up to 0.6 in the five where those were compared, while another choice of orbitals often changes a share by 10 to 60% of itself."}, "notes": ["Our DFT code projects the states on free atoms' orbitals, made orthogonal by Löwdin's method, and our own script averages over energy, so counts and shares are approximate.", "A shell's centre is the mean energy of the middle 80% of its filled states, over all its element's atoms, and its marks are the means around their 10% and 90% points. Its count includes its share of the bonds, so a formally empty shell has one too.", "Energies are from the valence-band top, and states are counted down to −17 eV. A shell may have gaps between its marks, so its centre is a mean and needn't be a level. Weight in a distant band can pull a mark far out, and the centre too.", "The U lowers the filled states of the shell that it acts on and raises the empty ones, so these figures depend on its size.", "The shares of the highest filled and the lowest empty state are means over any states that are degenerate with them. Those within 0.3 eV can differ, since a flatter band nearby can outweigh that state.", "The rest of the states lies in shells that aren't named, such as most elements' outer s, or in no orbital, as between the atoms. Most metals' empty p shells aren't projected on, so their neighbours' counts and shares take in part of that weight.", "These states are calculated without spin–orbit coupling, which would split Rb 4p.", "The remaining notes are on the crystal's structure and ground state.", "r²SCAN+U+rVV10 can choose the wrong magnetic order, or give one to a crystal that really has none.", "With a U, an order of the d orbitals can distort a crystal far more than it really does."], "caution": "The crystal's structure or ground state is in some doubt; see the notes after the results.", "structure": {"cell": {"a": 7.001, "c": 17.233}, "sites": [["Rb", "6c", 0, 0, 0.2499], ["Mo", "3a", 0, 0, 0], ["Cl", "18h", 0.161, 0.839, 0.0807]], "relaxed_in": "r²SCAN+U+rVV10 (U = 2.7 eV on Mo)", "starting_structure": "a calculated one, made by putting other elements into a structure from the Materials Project or the Crystallography Open Database and relaxing it with the learned potential PET-OMat"}, "values": {"filled_shells": {"Rb 4p": {"electrons_per_atom": 6.0, "centre_eV": -9.04, "lower_mark_eV": -9.1, "upper_mark_eV": -9.0}, "Mo 4d": {"electrons_per_atom": 4.4, "centre_eV": null, "lower_mark_eV": null, "upper_mark_eV": -0.2}, "Cl 3p": {"electrons_per_atom": 5.5, "centre_eV": -2.01, "lower_mark_eV": -3.7, "upper_mark_eV": -0.8}}, "shares_within_0.3_eV_of_the_valence_band_top_percent": {"Cl 3p": 58, "Mo 4d": 39, "the rest": 3}, "shares_within_0.3_eV_of_the_conduction_band_bottom_percent": {"Mo 4d": 70, "Cl 3p": 27, "the rest": 3}, "shares_of_the_highest_filled_state_percent": {"Cl 3p": 60, "Mo 4d": 38, "the rest": 2}, "shares_of_the_lowest_empty_state_percent": {"Mo 4d": 71, "Cl 3p": 26, "the rest": 3}}, "ground_state": {"method": "r²SCAN+U+rVV10", "program": "our DFT code", "energy_above_hull_meV_per_atom": 0, "magnetic_order": "antiferromagnetic", "kind_of_order_is_decided_in_this_method": false}, "notes_on_the_results": {"notes": ["Part of Mo 4d lies far down, among the s bands, which pull its lower mark down to −7.8 eV, and can pull its centre too, which comes out at −3.24 eV, so neither is given as a value.", "The highest energy at which Rb 4p holds most of the states is −8.95 eV, and the next band begins 4.55 eV above that.", "The remaining notes are on the crystal's structure and ground state.", "The crystal's structure is within 0.1 Å of space group Fm-3m.", "The crystal's relaxation began in space group Fm-3m with 9 atoms in the primitive cell, and didn't keep that symmetry.", "The magnetic order is undecided, since the lowest states are too close to rank with confidence. The spins lie 7.0 Å or more apart and hardly couple, so they would be paramagnetic at all but the lowest temperatures.", "The gap depends on the order: in r²SCAN+U+rVV10 and on the same k-points, another state, with a net moment of 2.0 μB per formula unit, has a gap that is 0.24 eV narrower.", "The electrons with a U may settle in several states, and this is the lowest that a search found in this cell.", "The gap in r²SCAN+U+rVV10 may be too narrow, but a U on Mo or W can also open a gap in a crystal that is really a metal."]}, "run_times": {"this_property": ["Our DFT code, r²SCAN+U+rVV10 single point with density of states (18 atoms, 75 k-points, 500-point k-mesh for the density of states, spin-polarised): 1.7 min on 16 vCPUs (Intel Xeon)."]}}